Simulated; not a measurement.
{"formula": "Ti4Rh5Al", "space_group": "P4/mmm", "property": "plasma frequency and Fermi velocity", "method": {"name": "r²SCAN", "program": "The DFT code and BoltzTraP2 26.3.1", "known_error": "In our tests on 28 metals, its plasma frequencies missed the measured ones by 13% in the median and were mostly too high, most of all in the magnets Fe and FeSn, at 1.7 and 2.6 times the measured."}, "notes": ["BoltzTraP2 interpolated the bands from 2380 irreducible k-points. The sums over the Fermi surface are at 300 K, without spin–orbit coupling. The plasma frequency is Drude's, unscreened. All electrons are taken to have one mean free path λ, which isn't calculated. Correlations that make electrons heavier are left out.", "These are the figures of the magnetic order that is given, and can change much with that order."], "caution": "The crystal's structure or ground state is in some doubt; see the notes after the results.", "values": {"plasma_frequency_eV": 4.26, "rms_fermi_velocity_1e5_m_per_s": 3.15, "resistivity_times_mean_free_path_1e-16_ohm_m2": 9.62, "lowest_plasma_frequency_eV": 3.93, "highest_plasma_frequency_eV": 4.86, "resistivity_times_mean_free_path_along_best_axis_1e-16_ohm_m2": 8.61, "resistivity_times_mean_free_path_along_worst_axis_1e-16_ohm_m2": 10.2}, "structure": {"cell": {"a": 2.947, "c": 16.608}, "sites": [["Ti", "2g", 0, 0, 0.1024], ["Ti", "2g", 0, 0, 0.3065], ["Rh", "1c", 0.5, 0.5, 0], ["Rh", "2h", 0.5, 0.5, 0.2051], ["Rh", "2h", 0.5, 0.5, 0.4067], ["Al", "1b", 0, 0, 0.5]], "relaxed_in": "r²SCAN", "starting_structure": "a calculated one from the Alexandria database"}, "ground_state": {"method": "r²SCAN", "program": "dft", "energy_above_hull_meV_per_atom": 43, "magnetic_order": "antiferromagnetic", "kind_of_order_is_decided_in_this_method": false}, "notes_on_the_results": {"notes": ["The plasma frequency is 3.93 eV in the ab plane and 4.86 along c, with a root mean square of 4.26. On their own k-mesh, these sums have 1.01 states per eV and atom at the Fermi level.", "The resistivity times λ is 10.2 × 10⁻¹⁶ Ω m² in the ab plane and 8.61 along c, with a harmonic mean of 9.62.", "The remaining notes are on the crystal's structure and ground state.", "The magnetic order is undecided, since the lowest states are too close to rank with confidence. DFT often gives a metal weak moments that the real one lacks, so this one's may not be real."]}, "run_times": {"this_property": ["r²SCAN single point with band energies, 14 runs (10 atoms, 576 k-points, spin-polarised): from 23 s (bands at 63 k-points) to 53 s (bands at 366 k-points) on 16 vCPUs (AMD EPYC), summing to 10 min.", "BoltzTraP2, band interpolation and Boltzmann transport, 5 runs (10 atoms, 26 bands): from 7 s (63 irreducible k-points) to 65 s (2,380 irreducible k-points) on 4 vCPUs (Intel Xeon), summing to 1.8 min.", "Together these used 2.8 vCPU-hours."]}}